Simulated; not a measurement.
{"formula": "Pt3Al", "space_group": "I4/mcm", "property": "phonon-limited electrical resistivity", "method": {"name": "An attempt at harmonic phonons and their coupling to the electrons by linear response in PBEsol, with spin–orbit coupling", "program": "dft", "known_error": "In our tests on 16 heavy metals it gave 0.6 to 1.3 times the measured resistivities, and typically 0.85 times."}, "notes": ["The second relaxation has no spin–orbit coupling.", "It's in PBEsol since we don't run r²SCAN's linear response with spin–orbit coupling."], "values": {"resistivity_300K_microohm_cm": null}, "structure": {"cell": {"a": 5.469, "c": 7.894}, "sites": [["Pt", "4a", 0, 0, 0.25], ["Pt", "8h", 0.2089, 0.7089, 0], ["Al", "4b", 0, 0.5, 0.25]], "relaxed_in": "r²SCAN", "starting_structure": "a calculated one from the Materials Project"}, "ground_state": {"method": "r²SCAN", "program": "dft", "energy_above_hull_meV_per_atom": 0, "magnetic_order": "none"}, "notes_on_the_results": {"notes": ["No value is given. In PBEsol it has an imaginary harmonic phonon, of 4.1i meV at q = (0, 0, 1) in the reciprocal axes of the cell that is given. The crystal may distort, or be held by its atoms' own motion, or the functional may be wrong. A mode this small can also come from too few k-points. In that phonon, Pt has 84% of the atoms' mean square displacement and Al 16%. That displacement is 82% in the plane of a and b and 18% along c. Of the mean square motion between Pt and its nearest neighbours (Al and Pt), 1% is along the bonds and the rest across them. For the linear response, the crystal was first relaxed again in PBEsol, where its volume is 1.3% smaller."]}, "run_times": {"this_property": ["PBEsol single point, 2 runs (8 atoms): 4 s (75 k-points) and 8 s (9×9×9 k-mesh) on 4 vCPUs (AMD EPYC).", "PBEsol relaxation (8 atoms, 7×7×7 k-mesh, 7 steps): 12 s on 4 vCPUs (AMD EPYC).", "PBEsol+SOC DFPT electron–phonon coupling with its ground state, Boltzmann resistivity and Eliashberg equations, stopped early after an imaginary phonon (8 atoms, 128 k-points, 16-point q-mesh): 6.4 min on 60 vCPUs (Intel Xeon).", "Together these used 6.4 vCPU-hours."]}}